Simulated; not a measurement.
{"formula": "CsAgPuS3", "space_group": "Cmcm", "property": "orbital make-up of the electronic states", "method": {"name": "r²SCAN+rVV10, with Löwdin's projections of the states", "program": "our DFT code", "known_error": "In our tests on 61 crystals, our DFT code and VASP agreed within 0.05 eV on a centre and 1 point on a share nine times in ten, but another choice of orbitals often changes a share by 10 to 60% of itself, and typically moves a centre by 0.1 eV, or by 0.3 for an early metal's d and 0.7 for a metal's p."}, "notes": ["Our DFT code projects the states on free atoms' orbitals, made orthogonal by Löwdin's method, and our own script averages over energy, so counts and shares are approximate.", "A shell's centre is the mean energy of the middle 80% of its filled states, over all its element's atoms, and its marks are the means around their 10% and 90% points. Its count includes its share of the bonds, so a formally empty shell has one too.", "Energies are from the valence-band top, and states are counted down to −12 eV, or −17 for Cs 5p, Pu 6d and S 3p. A shell may have gaps between its marks, so its centre is a mean and needn't be a level. Weight in a distant band can pull a mark far out, and the centre too.", "In reality the 5f states of Pu are much changed by spin–orbit coupling and by correlation, which are left out, so their figures are only a rough guide.", "The shares of the highest filled and the lowest empty state are means over any states that are degenerate with them. Those within 0.3 eV can differ, since a flatter band nearby can outweigh that state.", "The rest of the states lies in shells that aren't named, such as most elements' outer s, or in no orbital, as between the atoms. Most metals' empty p shells aren't projected on, so their neighbours' counts and shares take in part of that weight.", "The empty d shell of Cs isn't projected on, so the other atoms' shares take in part of that weight.", "The d shell of Pu is wide enough to take in part of the neighbours' states, so its weight in the filled states can be too high.", "These states are calculated without spin–orbit coupling, which would split Cs 5p.", "The remaining notes are on the crystal's structure and ground state.", "A partly filled 5f shell has several states in r²SCAN, and a calculation can end in one that is up to 0.1 eV per atom above the lowest, with another gap and another ranking of the magnetic orders.", "r²SCAN puts the filled 5f levels of plutonium too high and the empty ones too low, so the real gap may be much wider than r²SCAN's.", "r²SCAN+rVV10 can choose the wrong magnetic order, or give one to a crystal that really has none."], "caution": "The crystal's structure or ground state is in some doubt; see the notes after the results.", "values": {"filled_shells": {"Cs 5p": {"electrons_per_atom": 6.0, "centre_eV": -8.13, "lower_mark_eV": -8.5, "upper_mark_eV": -7.7}, "Ag 4d": {"electrons_per_atom": 9.7, "centre_eV": -3.98, "lower_mark_eV": -4.8, "upper_mark_eV": -1.6}, "Pu 6d": {"electrons_per_atom": 2.4, "centre_eV": null, "lower_mark_eV": null, "upper_mark_eV": -1.6}, "Pu 5f": {"electrons_per_atom": 5.1, "centre_eV": -1.43, "lower_mark_eV": -2.4, "upper_mark_eV": -0.5}, "S 3p": {"electrons_per_atom": 4.6, "centre_eV": -2.39, "lower_mark_eV": -4.5, "upper_mark_eV": -0.8}}, "shares_within_0.3_eV_of_the_valence_band_top_percent": {"Pu 5f": 63, "S 3p": 28, "Ag 4d": 6, "Pu 6d": 1, "the rest": 2}, "shares_within_0.3_eV_of_the_conduction_band_bottom_percent": {"Pu 5f": 86, "S 3p": 9, "Ag 4d": 2, "Pu 6d": 1, "the rest": 2}, "shares_of_the_highest_filled_state_percent": {"Pu 5f": 73, "S 3p": 21, "Ag 4d": 5, "the rest": 1}, "shares_of_the_lowest_empty_state_percent": {"Pu 5f": 98, "the rest": 1}, "other_spins_edge_below_the_valence_band_top_eV": 0.45, "other_spins_edge_above_the_conduction_band_bottom_eV": 1.32, "top_and_bottom_have_opposite_spins": false}, "structure": {"cell": {"a": 4.115, "b": 15.036, "c": 10.478}, "sites": [["Cs", "4c", 0, 0.2589, 0.25], ["Ag", "4c", 0, 0.5454, 0.25], ["Pu", "4a", 0, 0, 0], ["S", "4c", 0, 0.9459, 0.25], ["S", "8f", 0, 0.384, 0.5373]], "relaxed_in": "r²SCAN+rVV10", "starting_structure": "a calculated one from the Alexandria database"}, "ground_state": {"method": "r²SCAN+rVV10", "program": "our DFT code", "energy_above_hull_meV_per_atom": 0, "magnetic_order": "ferromagnetic", "kind_of_order_is_decided_in_this_method": false}, "notes_on_the_results": {"notes": ["Part of Pu 6d lies far down, among the s bands, which pull its lower mark down to −12.4 eV, and can pull its centre too, which comes out at −4.72 eV, so neither is given as a value.", "The highest energy at which Cs 5p holds most of the states is −7.78 eV, and the next band begins 2.60 eV above that.", "The remaining notes are on the crystal's structure and ground state.", "The ground state's moments on plutonium are the spins alone, without the orbital moments that spin–orbit coupling brings. The real moments on plutonium, and their order, may be quite different, or they may vanish.", "The magnetic order is undecided, since the lowest states are too close to rank with confidence."]}, "run_times": {"this_property": ["Our DFT code, r²SCAN+rVV10 single point with density of states (12 atoms, 192 k-points, 1,176-point k-mesh for the density of states, spin-polarised): 1.7 min on 16 vCPUs (AMD EPYC)."]}}